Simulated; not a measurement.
{"step": "MoOCl4* + SiI3* → MoOCl3* + SiClI3*", "face": "hexagonal MoSi₂(10-11)", "about": "Part of a network of reactions for the thermal atomic layer deposition of MoSi2 on itself. The slab was cut from the crystal at rev-vdW-DF2's lattice (a = 4.612, c = 6.600 Å), and is 6.8 Å thick, with its lowest 45% of atoms held and Si outermost. In rev-vdW-DF2 it had the lowest surface energy, by only 0.7%, of 24 endings of 6 low-index faces that aren't polar, each in its smallest cell, at chemical potentials midway between those of the film's equilibria with its two neighbouring solids. In rev-vdW-DF2's tests of this slab with Cl, CO and an adatom, a finer k-mesh than the energies' moved an energy of adsorption by up to 0.02 eV (1.5%), a wider cell (where the site was the same) by 0.02 eV (1.3%), and more held layers by 0.03 eV (2.0%), where the percentages are of those energies' mean size. The solid MoSi2 of a cycle's reactions is the usual form, against which this one's static energy is +0.028 eV an atom in rev-vdW-DF2. The film is taken to be this form of the crystal, though it may grow in another, or be amorphous.", "method": "Plane-wave PAW DFT in our DFT code. rev-vdW-DF2 made the structures and vibrations, from starts that learned potentials proposed, and r²SCAN+rVV10, optB88-vdW and RPBE are single points on those structures. optB88-vdW is close kin to rev-vdW-DF2, so their agreement shows little, and RPBE has no dispersion, so it binds large fragments too weakly. A star marks what is adsorbed. Each fragment is alone in its cell on a clean face, where a film that grows is crowded and rough. Energies are electronic, with no zero-point energy unless they say so. The slab is Mo30Si70, with its lowest 45 atoms held, in a cell of 1.78 nm² by 27.5 Å, with a dipole correction. Its k-mesh is 2×2 shifted for structures and 2×2 shifted for energies, which are extrapolated from a Gaussian smearing of 0.2 eV. Each energy had a search for lower electronic states. rev-vdW-DF2's also tested for a magnet, and the other methods have spin only where it found one. Wavenumbers are with the slab held still, so by the reduced mass the stretch of a bond to one of its atoms is too low, by up to about half where that atom is much the lighter. Reactants and products are each at their lowest found, and apart, from runs that aren't among those timed here. For a metal complex that any cycle doses, a whole silane, H2, O2, O3 and N2O, that is only among the forms in which it lands from the gas. Atoms count as bonded within 1.22 times the sum of their covalent radii plus 0.1 Å, and hollows of different stacking aren't told apart.", "search": "The learned potential PET-MAD began 36 scans and 80 guesses with the bonds half made, and refined the lowest, which it also tried at 24 other places. Another learned potential climbed from 32 copies of the lowest tops. DFT tried 2 of the lowest paths, and a lower one may exist. Moves between sites and conformers are taken to be faster than the step. One calculator jumped between all these structures, which is the likely cause of any warning on its trajectory's energy.", "known_errors": ["Against 15 barriers of small molecules on Ru, Rh, Ir and NiAl, derived from measurements (three are those of functionals that match molecular beams, one of them RPBE), the mean absolute error was 0.41 eV (46% of the mean size) in rev-vdW-DF2, 0.50 (55%) in r²SCAN+rVV10, 0.35 (39%) in optB88-vdW and 0.16 (18%) in RPBE. On average rev-vdW-DF2 put the 7 from the gas 0.56 eV (77%) too low, the 5 splittings on the surface 0.29 eV (31%) too low and the 3 recombinations 0.28 eV (22%) too high. In rev-vdW-DF2, 29 differences between them of over 0.2 eV (0.87 on average) were 58% off, and 86% had the right sign. So rev-vdW-DF2 missed our pass mark (0.2 eV and 25%, with differences under 50% off and 85% right in sign). RPBE met it. Trends between faces are barely tested. No measured case had a halogen, a precursor or a large ligand, or was on Mo or a silicide.", "In all 26 whole reactions that were checked against tabulated enthalpies (of metal halides, carbonyls and RuO₄), all four methods put the way from the gaseous precursor to the film too far uphill, by a mean 1.6 to 1.9 eV a molecule (47% to 57% of the mean size). Their spread doesn't show this error, and how it's shared among the steps is unknown.", "A random 162 steps were searched again on PET-MAD alone, about three times as hard and from another seed. In rev-vdW-DF2 its top was over 0.1 eV lower (about 14% of a typical barrier) in 24, and that much higher in 11. Only 10 of the lower ones were converged saddles that lead to the products, and those were at most 0.5 eV lower.", "As a test of the program alone, VASP made r²SCAN+rVV10 single points on the same structures for 1099 steps of smaller fragments without spin. Its barriers differed from our DFT code's by a mean 0.004 eV (0.6% of their mean size), and by at most 0.03."], "outcome": "On the lowest proposed path DFT couldn't converge this step's saddle, so the barrier is only an estimate, which may be too high or too low. The top is no stationary point: DFT relaxed it with its reacting coordinates held where PET-MAD's path was highest, and with springs on any other bond within the adsorbate that was about to part. ", "in_rev-vdW-DF2": {"apart": {"MoOCl4*": "Mo to 2 Mo and 2 Si; Cl to 1 Si (×3); O to 1 Mo and 1 Si", "SiI3*": "Si to 1 Mo and 2 Si; I to 1 Si; I to 1 Mo and 1 Si", "MoOCl3*": "Mo to 2 Mo and 3 Si; Cl to 1 Si (×2); O to 1 Mo and 1 Si", "SiClI3*": "no bond to the slab"}, "at_the_top": {"bonds_to_the_slab_Å": {"Mo1–Si(s)": [2.52, 2.58], "Mo1–Mo(s)": [2.93, 3.17], "Cl2–Mo(s)": [2.46], "Cl2–Si(s)": [2.7], "Cl4–Si(s)": [2.2], "Cl5–Si(s)": [2.32], "O6–Si(s)": [1.67], "O6–Mo(s)": [2.23], "I9–Si(s)": [2.7]}, "own_bonds_Å": {"Mo1–Cl2": 2.42, "Mo1–Cl3": 2.42, "Mo1–Cl4": 2.53, "Mo1–Cl5": 2.53, "Mo1–O6": 2.03, "Cl3–Si8": 2.67, "I7–Si8": 2.5, "Si8–I9": 2.75, "Si8–I10": 2.58}, "bader_charge_e": -2.51, "bader_charges_e": {"Mo1": 1.23, "Cl2": -0.57, "Cl3": -0.51, "Cl4": -0.63, "Cl5": -0.6, "O6": -1.38, "I7": -0.38, "Si8": 0.98, "I9": -0.29, "I10": -0.37}, "work_function_eV": {"clean": 5.08, "with_it": 5.3}, "d_band_centre_of_the_bonded_atoms_when_clean_eV": -0.18, "moment_of_the_cell_μB": 0.83, "largest_move_of_a_slab_atom_Å": 1.31, "wavenumbers_cm-1": "15i 13 20 29 34 44 52 66 73 74 83 93 112 133 139 157 172 184 197 215 246 261 264 273 293 299 308 336 359 705"}}, "notes": ["SiClI3* is taken as it lands from the gas, with no full bond from its Si to the slab. A form with one may be much lower, and may be the one in which it lands on another face.", "Whatever has over nine atoms other than H is in a wider cell than the rest. Each energy is taken against its own cell's clean slab.", "Past the top further bonds part, to give MoOCl2* + SiClI3* + Cl*, so the path doesn't end at the equation's products, and any backward rate follows only from detailed balance."], "notes_on_the_results": {"doubts": ["SiI3* moves an atom of the slab by 0.9 Å, so it doesn't simply lie on the face as that was cut.", "The top moves an atom of the slab by 1.31 Å, so it doesn't simply lie on the face as that was cut."]}, "run_times": ["a search for a fragment's poses with the learned potential PET-MAD (106 atoms): 1,398 s on 16 vCPUs (AMD EPYC).", "a search for a step's saddles with the learned potential PET-MAD (110 atoms): 5,294 s on 16 vCPUs (AMD EPYC).", "rev-vdW-DF2 search for a saddle and its ends in our DFT code, with the learned potential PET-MAD choosing the steps, 2 runs (110 atoms): 3,525 to 18,562 s each on 16 vCPUs (AMD EPYC).", "rev-vdW-DF2 relaxation of a slab in our DFT code (100 atoms): 159 s on 16 vCPUs (Intel Xeon).", "rev-vdW-DF2 single point on a slab in our DFT code, with a search for lower electronic states, 3 runs (100 to 110 atoms): 29 to 421 s each on 16 vCPUs (AMD EPYC, Intel Xeon).", "r²SCAN+rVV10 single point on a slab in our DFT code, with a search for lower electronic states, 2 runs (100 to 110 atoms): 125 to 366 s each on 16 vCPUs (AMD EPYC, Intel Xeon).", "optB88-vdW single point on a slab in our DFT code, with a search for lower electronic states, 2 runs (100 to 110 atoms): 38 to 311 s each on 16 vCPUs (AMD EPYC).", "RPBE single point on a slab in our DFT code, with a search for lower electronic states, 2 runs (100 to 110 atoms): 56 to 151 s each on 16 vCPUs (AMD EPYC, Intel Xeon).", "searches for saddles and their ends with a learned potential, and not DFT (110 atoms): 29 s on one shared H100.", "rev-vdW-DF2 force constants of an adsorbate by finite differences in our DFT code, 2 runs (110 atoms): 1,099 to 1,136 s each on 16 vCPUs (AMD EPYC)."]}